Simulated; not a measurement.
{"formula": "BaYCuCoO5", "space_group": "P4/nmm", "property": "refractive index and optical absorption", "method": {"name": "r²SCAN+U by independent particles, moved to HSE06's gap, without excitons, local fields, phonons or spin–orbit coupling", "program": "dft", "known_error": "We have no test on magnets, and in our tests on 54 other crystals with direct gaps over 1.2 eV, it missed the refractive index measured below the gap by 3% on average."}, "notes": ["In a magnet one shift for all transitions is crude, and those within an ion's own shell, which colour many such crystals, are missing.", "The onsets share the error of HSE06's gap. In our tests on 44 magnetic insulators of 3d metals, HSE06 missed the measured gap, mostly an edge of absorption, by 0.7 eV on average, and was usually too wide.", "The remaining notes are on the crystal's structure and ground state.", "r²SCAN binds monovalent Cu in oxides too weakly against divalent Cu and the metal, by about 0.1 eV for each Cu atom in our test against measurement. So it makes Cu₂O unstable against CuO and Cu, though the real one is stable.", "r²SCAN+U can choose the wrong magnetic order, or give one to a crystal that really has none."], "caution": "Some of these results are doubtful; see the notes after them.", "values": {"refractive_index_at_long_wavelengths": 2.32, "electronic_permittivity": 5.39, "refractive_index_at_589_nm": 2.52, "refractive_index_at_589_nm_by_polarisation": {"across c": 2.56, "along c": 2.45}, "birefringence_at_long_wavelengths": 0.066, "birefringence_at_589_nm": 0.109, "abbe_number": null, "onset_of_direct_absorption_at_1_per_μm_eV": 2.81, "onset_above_band_gap_eV": 0.34, "onset_of_direct_absorption_at_10_per_μm_eV": 3.08, "direct_absorption_at_589_nm_per_μm": 0, "efficiency_of_an_ideal_solar_cell_0.5_μm_thick_by_direct_absorption_percent": 6.0}, "structure": {"origin_choice": 2, "cell": {"a": 5.481, "c": 7.53}, "sites": [["Ba", "2a", 0.75, 0.25, 0], ["Y", "2b", 0.75, 0.25, 0.5], ["Cu", "2c", 0.25, 0.25, 0.2864], ["Co", "2c", 0.25, 0.25, 0.7498], ["O", "2c", 0.25, 0.25, 0.9881], ["O", "8j", 0.0015, 0.0015, 0.6871]], "relaxed_in": "r²SCAN+U (U = 2.3 eV on Co)", "starting_structure": "a calculated one from the Alexandria database"}, "ground_state": {"method": "r²SCAN+U", "program": "dft", "energy_above_hull_meV_per_atom": 8, "magnetic_order": "antiferromagnetic"}, "notes_on_the_results": {"notes": ["Every transition is moved up by 1.38 eV, which makes the least direct gap 2.77 eV, as in HSE06. The band gap in HSE06 is 2.47 eV, and without phonons nothing is absorbed between the two.", "The transition across r²SCAN+U's least direct gap is forbidden or nearly so: its Kane energy 2|p|²/m is under 0.01 eV. The first transition at that point whose mean Kane energy is 1 eV or more lies 1.28 eV higher.", "Some polarisation reaches 1 per μm at 2.80 eV, and at 3.08 eV all of them do, a spread of 0.28 eV. By axis, it is first reached at 2.80 eV across c and 3.08 eV along c.", "Up to 10 eV, the mean ε₂, smoothed by 0.1 eV, has peaks of 6.8 at 3.3 eV, 6.4 at 4.0 eV and 3.5 at 5.5 eV.", "The mean index rises by 0.2314 from 656 to 486 nm, for an Abbe number of 6.6, which doesn't count, since with phonons the crystal would absorb some of that light across its indirect gap.", "Sunlight (AM1.5G) offers 6.6 mA/cm² above the band gap of 2.47 eV, of which a film 500 nm thick on a mirror, with no reflection at its front, absorbs 3.0 by direct transitions. With only the radiative loss of a perfect absorber with that gap, a film's efficiency would be 6.0%.", "The remaining notes are on the crystal's structure and ground state.", "One compound that might be among its lowest competing phases, Cu₅Co₁₉O₃₂ (structure by analogy, space group R3m, with 56 atoms in its primitive cell), went uncalculated, so the energy above the hull may be too low.", "Another structure of this formula, one from the Materials Project in space group P4mm, lies 6 meV per atom below the crystal.", "The crystal has moments on Cu, which has no U, and in our tests on such compounds the gap in r²SCAN+U was typically a third of HSE06's."]}, "run_times": {"this_property": ["HSE06 single point with band energies (36 atoms, 16 k-points, bands at 4 k-points, spin-polarised): 79 s on 16 vCPUs (AMD EPYC).", "r²SCAN+U single point with independent-particle optics (36 atoms, 100 k-points, 50-point k-mesh for the optics, 335 bands, k·p interpolation between the k-points, spin-polarised): 1.8 min on 16 vCPUs (AMD EPYC).", "r²SCAN+U single point with independent-particle optics (36 atoms, 100 k-points, 1 k-point for the optics, 105 empty bands, spin-polarised): 58 s on 16 vCPUs (AMD EPYC).", "Together these used 66 vCPU-minutes."]}}